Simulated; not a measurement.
{"formula": "Sr6Co3FeO12", "space_group": "C2", "property": "infrared spectrum", "method": {"name": "r²SCAN+U (U = 2.3 eV on Co and 2.5 eV on Fe), from the harmonic vibrations at Γ and the Born charges, with those charges from Berry phases, and with the electronic permittivity in PBEsol+U (U = 3.32 eV on Co and 3.5 eV on Fe)", "program": "dft", "known_error": "In our tests of r²SCAN on 200 measured infrared and Raman lines of 41 crystals, half of the frequencies were within 1.6% and nine in ten within 7%, soft ones worst, but no intensity was compared with a measurement; none of those tests was on a magnet."}, "notes": ["By symmetry, the optical modes are 30A + 33B, seen in both Raman and infrared spectra.", "Only a few kinds of bond are examined in naming a mode's motion, so it may also stretch others.", "The lines are at their harmonic, transverse frequencies. Stability away from Γ wasn't calculated. Intensities are areas, averaged over directions and for a mole of the formula as it's written. A relative one has the largest as 100. Brackets give the direction of the field that is absorbed. Only the main shares of the kinetic energy are given.", "The remaining notes are on the crystal's structure and ground state.", "In our tests on oxides, the gap in r²SCAN with a U missed measured ones by 0.5 eV on average, and was about as often too wide as too narrow.", "r²SCAN+U can choose the wrong magnetic order, or give one to a crystal that really has none.", "With a U, an order of the d orbitals can distort a crystal far more than it really does."], "caution": "Some of these results are doubtful; see the notes after them.", "values": {"infrared_active_lines": 63, "strongest_line_cm-1": 265, "its_intensity_km_per_mol": 2270, "total_intensity_km_per_mol": 14368, "highest_polar_longitudinal_frequency_cm-1": 638, "lines": [{"frequency_cm-1": 93, "symmetry": "B (⊥ b)", "relative_intensity": 3, "raman_active": true, "kinetic_energy": "Sr 41%, Co 35%, O 17%"}, {"frequency_cm-1": 104, "symmetry": "B (⊥ b)", "relative_intensity": 0, "raman_active": true, "kinetic_energy": "Sr 79%"}, {"frequency_cm-1": 119, "symmetry": "B (⊥ b)", "relative_intensity": 5, "raman_active": true, "kinetic_energy": "Sr 52%, Co 26%, Fe 16%"}, {"frequency_cm-1": 119, "symmetry": "A (∥ b)", "relative_intensity": 0, "raman_active": true, "kinetic_energy": "Sr 89%"}, {"frequency_cm-1": 121, "symmetry": "A (∥ b)", "relative_intensity": 0, "raman_active": true, "kinetic_energy": "Sr 95%"}, {"frequency_cm-1": 122, "symmetry": "B (⊥ b)", "relative_intensity": 2, "raman_active": true, "kinetic_energy": "Sr 88%"}, {"frequency_cm-1": 125, "symmetry": "A (∥ b)", "relative_intensity": 0, "raman_active": true, "kinetic_energy": "Sr 95%"}, {"frequency_cm-1": 127, "symmetry": "B (⊥ b)", "relative_intensity": 4, "raman_active": true, "kinetic_energy": "Sr 81%"}, {"frequency_cm-1": 133, "symmetry": "B (⊥ b)", "relative_intensity": 0, "raman_active": true, "kinetic_energy": "Sr 85%"}, {"frequency_cm-1": 139, "symmetry": "A (∥ b)", "relative_intensity": 0, "raman_active": true, "kinetic_energy": "Sr 58%, Co 24%"}, {"frequency_cm-1": 154, "symmetry": "B (⊥ b)", "relative_intensity": 6, "raman_active": true, "kinetic_energy": "Sr 74%"}, {"frequency_cm-1": 154, "symmetry": "A (∥ b)", "relative_intensity": 0, "raman_active": true, "kinetic_energy": "Sr 64%, Co 27%"}, {"frequency_cm-1": 157, "symmetry": "B (⊥ b)", "relative_intensity": 6, "raman_active": true, "kinetic_energy": "Sr 48%, Fe 20%, Co 19%"}, {"frequency_cm-1": 166, "symmetry": "A (∥ b)", "relative_intensity": 0, "raman_active": true, "kinetic_energy": "Sr 71%, Co 16%"}, {"frequency_cm-1": 168, "symmetry": "B (⊥ b)", "relative_intensity": 7, "raman_active": true, "kinetic_energy": "O 60%, Sr 24%, Co 16%"}, {"frequency_cm-1": 171, "symmetry": "B (⊥ b)", "relative_intensity": 2, "raman_active": true, "kinetic_energy": "Sr 75%"}, {"frequency_cm-1": 175, "symmetry": "A (∥ b)", "relative_intensity": 4, "raman_active": true, "kinetic_energy": "Sr 83%"}, {"frequency_cm-1": 179, "symmetry": "B (⊥ b)", "relative_intensity": 18, "raman_active": true, "kinetic_energy": "Sr 42%, O 22%, Co 21%"}, {"frequency_cm-1": 188, "symmetry": "A (∥ b)", "relative_intensity": 1, "raman_active": true, "kinetic_energy": "Co 43%, O 28%, Fe 18%"}, {"frequency_cm-1": 191, "symmetry": "A (∥ b)", "relative_intensity": 21, "raman_active": true, "kinetic_energy": "Sr 56%, Co 21%, O 20%"}, {"frequency_cm-1": 194, "symmetry": "B (⊥ b)", "relative_intensity": 15, "raman_active": true, "kinetic_energy": "Sr 48%, O 33%, Co 19%"}, {"frequency_cm-1": 196, "symmetry": "A (∥ b)", "relative_intensity": 11, "raman_active": true, "kinetic_energy": "Sr 63%, O 18%"}, {"frequency_cm-1": 199, "symmetry": "B (⊥ b)", "relative_intensity": 14, "raman_active": true, "kinetic_energy": "Sr 48%, O 34%"}, {"frequency_cm-1": 209, "symmetry": "B (⊥ b)", "relative_intensity": 26, "raman_active": true, "kinetic_energy": "Sr 44%, O 25%, Co 23%"}, {"frequency_cm-1": 213, "symmetry": "B (⊥ b)", "relative_intensity": 7, "raman_active": true, "kinetic_energy": "O 32%, Co 31%, Sr 27%"}, {"frequency_cm-1": 218, "symmetry": "A (∥ b)", "relative_intensity": 15, "raman_active": true, "kinetic_energy": "O 64%, Co 18%, Sr 17%"}, {"frequency_cm-1": 226, "symmetry": "B (⊥ b)", "relative_intensity": 2, "raman_active": true, "kinetic_energy": "O 83%"}, {"frequency_cm-1": 227, "symmetry": "A (∥ b)", "relative_intensity": 10, "raman_active": true, "kinetic_energy": "O 52%, Co 27%, Sr 18%"}, {"frequency_cm-1": 233, "symmetry": "B (⊥ b)", "relative_intensity": 0, "raman_active": true, "kinetic_energy": "O 84%"}, {"frequency_cm-1": 235, "symmetry": "A (∥ b)", "relative_intensity": 0, "raman_active": true, "kinetic_energy": "O 93%"}, {"frequency_cm-1": 247, "symmetry": "A (∥ b)", "relative_intensity": 0, "raman_active": true, "kinetic_energy": "O 49%, Co 44%"}, {"frequency_cm-1": 265, "symmetry": "B (⊥ b)", "relative_intensity": 100, "raman_active": true, "kinetic_energy": "O 49%, Fe 24%, Co 21%"}, {"frequency_cm-1": 271, "symmetry": "A (∥ b)", "relative_intensity": 2, "raman_active": true, "kinetic_energy": "O 82%"}, {"frequency_cm-1": 288, "symmetry": "B (⊥ b)", "relative_intensity": 7, "raman_active": true, "kinetic_energy": "O 79%, Co 16%"}, {"frequency_cm-1": 297, "symmetry": "B (⊥ b)", "relative_intensity": 4, "raman_active": true, "kinetic_energy": "O 73%"}, {"frequency_cm-1": 300, "symmetry": "A (∥ b)", "relative_intensity": 0, "raman_active": true, "kinetic_energy": "O 82%"}, {"frequency_cm-1": 323, "symmetry": "B (⊥ b)", "relative_intensity": 1, "raman_active": true, "kinetic_energy": "O 93%"}, {"frequency_cm-1": 345, "symmetry": "A (∥ b)", "relative_intensity": 1, "raman_active": true, "kinetic_energy": "O 90%"}, {"frequency_cm-1": 351, "symmetry": "B (⊥ b)", "relative_intensity": 6, "raman_active": true, "kinetic_energy": "O 76%, Co 21%"}, {"frequency_cm-1": 352, "symmetry": "A (∥ b)", "relative_intensity": 4, "raman_active": true, "kinetic_energy": "O 96%"}, {"frequency_cm-1": 359, "symmetry": "A (∥ b)", "relative_intensity": 21, "raman_active": true, "kinetic_energy": "O 75%, Co 21%"}, {"frequency_cm-1": 361, "symmetry": "B (⊥ b)", "relative_intensity": 37, "raman_active": true, "kinetic_energy": "O 72%, Co 25%"}, {"frequency_cm-1": 384, "symmetry": "B (⊥ b)", "relative_intensity": 5, "raman_active": true, "kinetic_energy": "O 95%"}, {"frequency_cm-1": 388, "symmetry": "A (∥ b)", "relative_intensity": 8, "raman_active": true, "kinetic_energy": "O 92%"}, {"frequency_cm-1": 395, "symmetry": "A (∥ b)", "relative_intensity": 2, "raman_active": true, "kinetic_energy": "O 93%"}, {"frequency_cm-1": 396, "symmetry": "B (⊥ b)", "relative_intensity": 1, "raman_active": true, "kinetic_energy": "O 79%, Co 17%"}, {"frequency_cm-1": 401, "symmetry": "A (∥ b)", "relative_intensity": 13, "raman_active": true, "kinetic_energy": "O 90%"}, {"frequency_cm-1": 405, "symmetry": "B (⊥ b)", "relative_intensity": 1, "raman_active": true, "kinetic_energy": "O 92%"}, {"frequency_cm-1": 432, "symmetry": "A (∥ b)", "relative_intensity": 1, "raman_active": true, "kinetic_energy": "O 82%, Co 18%", "motion": "stretches Co–O"}, {"frequency_cm-1": 435, "symmetry": "B (⊥ b)", "relative_intensity": 98, "raman_active": true, "kinetic_energy": "O 70%, Co 18%"}, {"frequency_cm-1": 439, "symmetry": "A (∥ b)", "relative_intensity": 0, "raman_active": true, "kinetic_energy": "O 95%", "motion": "stretches Co–O"}, {"frequency_cm-1": 439, "symmetry": "B (⊥ b)", "relative_intensity": 0, "raman_active": true, "kinetic_energy": "O 91%"}, {"frequency_cm-1": 451, "symmetry": "B (⊥ b)", "relative_intensity": 15, "raman_active": true, "kinetic_energy": "O 85%", "motion": "stretches Co–O"}, {"frequency_cm-1": 462, "symmetry": "A (∥ b)", "relative_intensity": 0, "raman_active": true, "kinetic_energy": "O 92%", "motion": "stretches Co–O"}, {"frequency_cm-1": 502, "symmetry": "B (⊥ b)", "relative_intensity": 13, "raman_active": true, "kinetic_energy": "O 82%, Co 15%", "motion": "stretches Co–O"}, {"frequency_cm-1": 507, "symmetry": "B (⊥ b)", "relative_intensity": 0, "raman_active": true, "kinetic_energy": "O 91%", "motion": "stretches Co–O"}, {"frequency_cm-1": 517, "symmetry": "A (∥ b)", "relative_intensity": 49, "raman_active": true, "kinetic_energy": "O 84%", "motion": "stretches Co–O"}, {"frequency_cm-1": 523, "symmetry": "A (∥ b)", "relative_intensity": 0, "raman_active": true, "kinetic_energy": "O 97%", "motion": "stretches Co–O"}, {"frequency_cm-1": 543, "symmetry": "A (∥ b)", "relative_intensity": 0, "raman_active": true, "kinetic_energy": "O 91%"}, {"frequency_cm-1": 566, "symmetry": "A (∥ b)", "relative_intensity": 6, "raman_active": true, "kinetic_energy": "O 81%, Co 19%", "motion": "stretches Co–O"}, {"frequency_cm-1": 576, "symmetry": "B (⊥ b)", "relative_intensity": 39, "raman_active": true, "kinetic_energy": "O 80%, Co 18%", "motion": "stretches Co–O"}, {"frequency_cm-1": 580, "symmetry": "B (⊥ b)", "relative_intensity": 14, "raman_active": true, "kinetic_energy": "O 94%", "motion": "stretches Co–O"}, {"frequency_cm-1": 610, "symmetry": "A (∥ b)", "relative_intensity": 0, "raman_active": true, "kinetic_energy": "O 100%", "motion": "stretches Co–O"}]}, "structure": {"cell": {"a": 9.361, "b": 9.589, "c": 6.425, "beta": 95.77}, "sites": [["Sr", "2a", 0, 0, 0], ["Sr", "2b", 0, 0.2367, 0.5], ["Sr", "4c", 0.1841, 0.5537, 0.6312], ["Sr", "4c", 0.1844, 0.682, 0.1302], ["Co", "2a", 0, 0.3767, 0], ["Co", "4c", 0.2494, 0.866, 0.7507], ["Fe", "2b", 0, 0.8656, 0.5], ["O", "4c", 0.0442, 0.7689, 0.7689], ["O", "4c", 0.0447, 0.4646, 0.2655], ["O", "4c", 0.127, 0.0235, 0.649], ["O", "4c", 0.1271, 0.2104, 0.1557], ["O", "4c", 0.2279, 0.8056, 0.4712], ["O", "4c", 0.2303, 0.4284, 0.9722]], "relaxed_in": "r²SCAN+U (U = 2.3 eV on Co and 2.5 eV on Fe)", "starting_structure": "a guess, made by putting other elements into another crystal's structure, and relaxing or resizing it with learned potentials"}, "ground_state": {"method": "r²SCAN+U", "program": "dft", "energy_above_hull_meV_per_atom": 52, "magnetic_order": "ferromagnetic", "kind_of_order_is_decided_in_this_method": false}, "notes_on_the_results": {"notes": ["HSE06 gave no electronic permittivity. In HSE06 the crystal doesn't keep its magnetic order. So PBEsol stood in for HSE06, with a U of 3.32 eV on Co and 3.5 eV on Fe. In our tests PBEsol+U's value was 8 to 34% above HSE06's in seven magnets, and 81% in one with a narrow gap, so it doesn't compare well with another crystal's in HSE06.", "The second strongest line, at 435 cm⁻¹, is 98% as strong as the strongest, so a small error could make them change places.", "The Born charges, as means over directions and each element's atoms, are 2.64 for Sr, 2.42 for Co, 3.20 for Fe and −2.19 for O. A line's dipole needn't follow from the mean Born charges, since their principal values run from 1.53 to 5.48 for Co, from 1.99 to 5.52 for Fe and from −3.01 to −1.46 for O.", "The stiffness against its softest strain is too small, or too uncertain, to tell whether the structure is mechanically stable.", "The remaining notes are on the crystal's structure and ground state.", "The crystal's relaxation began in space group R32 with 22 atoms in the primitive cell, and didn't keep that symmetry.", "The crystal lies 52 meV per atom above another structure of this formula, one built by analogy with a form of Ca₆Co₃FeO₁₂, in space group R32.", "The magnetic order is undecided, since the lowest states are too close to rank with confidence.", "The gap depends on the order: in r²SCAN+U and on the same k-points, another state, with opposed spins and no net moment, has a gap that is 0.10 eV wider."]}, "run_times": {"this_property": ["r²SCAN+U finite-difference Γ-point phonons with their ground state (22 atoms, 80 k-points, spin-polarised): 23 min on 16 vCPUs (AMD EPYC).", "r²SCAN+U single point with Berry-phase polarisation, 67 runs (22 atoms, 6×6×6 k-mesh, spin-polarised): 32 s to 4.7 min each on 16 vCPUs, summing to 2.4 h.", "HSE06 single point (22 atoms, 30 k-points, spin-polarised): 37 min on 16 vCPUs (Intel Xeon).", "PBEsol+U single point, 4 runs (22 atoms, spin-polarised): from 20 s (24 k-points, light settings) to 85 s (36 k-points) on 4 vCPUs (Intel Xeon), summing to 3.5 min.", "PBEsol+U single point (22 atoms, 144 k-points, spin-polarised): 55 s on 16 vCPUs (Intel Xeon).", "PBEsol+U search for the lowest filling of the orbitals, 2 runs (22 atoms, 12 k-points, spin-polarised, light settings): 30 s to 6.0 min each on 4 vCPUs (Intel Xeon).", "PBEsol+U single point with band energies, 2 runs (22 atoms, 144 k-points, spin-polarised): 24 s (bands at 10 k-points) and 44 s (bands at 149 k-points) on 16 vCPUs (AMD EPYC).", "PBEsol+U DFPT permittivity and Born charges with their ground state (22 atoms, 80 k-points, further k-points of its own for the field's response, spin-polarised): 3.0 min on 16 vCPUs (AMD EPYC).", "Together these used 56 vCPU-hours."]}}